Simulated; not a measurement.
{"property": "hyperfine couplings of a paramagnetic defect, as ESR and ENDOR would see them", "host": "β-Ga₂O₃", "formula": "Ga2O3", "defect": "F on a site of O next to Fe on a site of Ga", "symbol": "F_O–Fe_Ga", "charge": 1, "spin_S": "5/2", "lies_on": "site 1 of O's 3 kinds (3 Ga at a mean 1.91 Å in the crystal) and site 2 of Ga's 2 kinds (6 O at a mean 2.00 Å in the crystal)", "method": "Every coupling is calculated by DFT, and not measured, in the plane-wave PAW program VASP 6.6.1 (a patched build), with the tensors as in Szász, Hornos, Marsman and Gali (Phys. Rev. B 88, 075202). Each is under its method's name: the screened hybrid HSE06; DD-PBE0, an unscreened hybrid with a share of 1/ε∞ = 0.265 of exact exchange (with ε∞ from r²SCAN in our DFT code); the meta-GGA r²SCAN; or the GGA PBEsol. With less exact exchange a trapped carrier tends to spread further. The cell has 170 sites, on r²SCAN's lattice from our DFT code, with the Γ point alone, a cutoff of 405 eV and the PAW files F, Fe_pv, Ga_d_GW and O. The starting structure and the spin came from an earlier search over sites, shapes and spins, in r²SCAN and HSE06 in our DFT code. HSE06 relaxed it at that spin, aiming at forces under 0.05 eV/Å. Each method was then made self-consistent at that one structure and spin, from HSE06's orbitals. The contact term includes VASP's perturbative term for the core's polarisation at F, Fe and O, which VASP finds with a GGA's potential in every method. It leaves out the frozen core's polarisation at Ga. No zero-field splitting is given, since this method can't give one for spins on heavier atoms or on separate anions. The calculation is scalar-relativistic, with no spin–orbit coupling, and so has no g shift and no orbital term. It has no vibrations either. Nuclear spins, moments and abundances are from EasySpin's table, after Stone (IAEA INDC(NDS)-0658 and 0650).", "lab_check": "For transition-metal guests' own nuclei, the method missed its check against 28 measured couplings: HSE06's median error in a coupling's size was 39%, with 8 within 30%. DD-PBE0's was 39%, r²SCAN's 51% and PBEsol's 48%. Even the 16 d³ and d⁵ ions of V to Fe, which have little orbital moment, were all too small in size in HSE06, by 30 to 57%. The 5 d⁷ and d⁸ ions of Co, Ni and Cu, whose orbital term is left out, were all too large, by 15 to 216%. For nuclei other than transition-metal guests' own, the method passed its check against 73 measured couplings of 45 centres: HSE06's median error in a coupling's size was 7%, with 65 within 30%. DD-PBE0's was 7%, r²SCAN's 10% and PBEsol's 19%. HSE06's median error in 16 measured quadrupole couplings' sizes was 8%, and 58 of 71 centres had the point group of their source's model. Signs weren't checked, and many of the measured values were read from abstracts or from others' tables. Another 8 measured centres have no finished calculation.", "known_error": "In tests in HSE06 on a few centres, the largest coupling of the atom with the most spin changed by up to 7% in a cell twice as large (5 centres, in SiC, AlN, Si₃N₄ and HfO₂), by up to 3% with a higher cutoff and finer grids (9 centres), and by under 1% when relaxed further (10). In the first two of those tests, weaker couplings changed by up to 11% and 6%. All of those were at the Γ point. For five more centres in smaller cells of InGaZnO₄, In₂O₃ and ZnO, three of them at a mean-value point, the higher cutoff and finer grids changed none by over 4%. In narrower gaps the spin reaches further, and the errors are larger: for Se⁺ in Si, in PBEsol, 512 sites on a mesh changed the nearest Si's coupling by about 20%, and a weaker one by over a factor of two. Each PAW file was tested on a few small radicals or free ions, against all-electron X2C in PySCF in the same functional, with the coupling's operator by our own code. Each isotope below has VASP's error in a for the worst test with s-like spin, and for the worst with pure p or d spin, whose a comes from polarisation alone, where there was such a test. Those errors are percentages of the all-electron HSE06 value, and a positive one lies on the side away from zero. With p or d spin, much of r²SCAN's and PBEsol's difference from HSE06 in a is this error in the core's treatment, so b and the atoms' spins compare the functionals more fairly. The field gradients weren't tested in that way. Quadrupole couplings of B, Zn, Ga, Ge and In may be somewhat off. Searching 61 defects again, with three times the random moves, found a lower state at 7 of their 183 stable charges (4%).", "definitions": "Couplings are for H = S·A·I, with the state's whole spin S, and include the sign of the isotope's magnetic moment. The isotropic part a is the contact term. The axial part b is half of the dipolar principal value of largest size, so an axial tensor has a + 2b along its axis and a − b across it. At g = 2, 28.0 MHz splits a line by 1 mT. Vzz is the electric field gradient's principal value of largest size, and η is |Vxx − Vyy|/|Vzz|. In the methods other than HSE06, b and Vzz are from the principal values whose axes lie nearest to HSE06's. An atom's spin is the net spin, in electrons, of all the space that is nearer to it than to any other atom, so a vacancy's is shared among its neighbours. The parts by angular momentum are those within its PAW sphere, which misses much of a diffuse orbital and can take in some of a neighbour's. Places are in Å from the defect's middle. They and the axes are in the Cartesian frame of the primitive cell below. A small v is a vacancy.", "notes": ["Spin lies in the d shell of Fe. Except in high-spin d⁵ and octahedral d³, the missing orbital term can change its couplings by up to a factor of three, or even their sign."], "structure_in_HSE06": {"in_words": "One F lies on a 3-fold site of O, with 2 Ga at 1.92 to 2.20 Å and 1 Fe at 2.19 Å. One Fe lies on a 6-fold site of Ga, with 5 O at 1.93 to 2.10 Å and 1 F at 2.19 Å. Those two atoms are 2.19 Å apart.", "atoms_as_element_x_y_z_spin": ["F 0.20 0.83 -0.69 0.04", "Fe -0.20 -0.83 0.69 4.31", "Ga -0.34 0.81 -2.54 0.00", "O -2.07 -0.70 0.24 0.13", "O 0.19 -2.25 -0.56 0.15", "O -0.33 -2.26 2.05 0.13", "O 1.73 -0.68 1.27 0.10", "O -0.33 0.85 1.96 0.07", "Ga -0.20 2.45 0.74 0.00"]}, "spin_on_all_atoms_by_element": {"HSE06": {"F": 0.04, "Fe": 4.31, "Ga": 0.03, "O": 0.62}, "DD-PBE0": {"F": 0.04, "Fe": 4.32, "Ga": 0.03, "O": 0.61}, "r²SCAN": {"F": 0.04, "Fe": 4.2, "Ga": 0.04, "O": 0.72}, "PBEsol": {"F": 0.05, "Fe": 4.05, "Ga": 0.06, "O": 0.84}}, "isotopes": {"¹⁹F": {"I": "1/2", "γ/2π_MHz/T": 40.078, "natural_abundance_percent": 100.0, "tests_on_radicals": {"with s-like spin": {"all_electron_a_in_HSE06_MHz": 999, "VASP's_error_percent": {"HSE06": -1, "r²SCAN": 7, "PBEsol": 0}}, "with pure p spin": {"all_electron_a_in_HSE06_MHz": 153, "VASP's_error_percent": {"HSE06": 32, "r²SCAN": 205, "PBEsol": 59}}, "VASP's_error_in_b_in_HSE06_percent": 1}}, "⁵⁷Fe": {"I": "1/2", "γ/2π_MHz/T": 1.379, "natural_abundance_percent": 2.119, "tests_on_radicals": {"with pure d spin": {"all_electron_a_in_HSE06_MHz": -40.0, "VASP's_error_percent": {"HSE06": -3, "r²SCAN": 23, "PBEsol": 2}}}}, "¹⁷O": {"I": "5/2", "γ/2π_MHz/T": -5.774, "Q_barn": -0.0256, "natural_abundance_percent": 0.038, "tests_on_radicals": {"with s-like spin": {"all_electron_a_in_HSE06_MHz": -275, "VASP's_error_percent": {"HSE06": 3, "r²SCAN": 15, "PBEsol": 6}}, "with pure p spin": {"all_electron_a_in_HSE06_MHz": -58.8, "VASP's_error_percent": {"HSE06": 5, "r²SCAN": 69, "PBEsol": 19}}, "VASP's_error_in_b_in_HSE06_percent": 2}}, "⁶⁹Ga": {"I": "3/2", "γ/2π_MHz/T": 10.248, "Q_barn": 0.171, "natural_abundance_percent": 60.108, "tests_on_radicals": {"with s-like spin": {"all_electron_a_in_HSE06_MHz": 1783, "VASP's_error_percent": {"HSE06": -1, "r²SCAN": -3, "PBEsol": 0}}, "with pure p spin": {"all_electron_a_in_HSE06_MHz": -310, "VASP's_error_percent": {"HSE06": 22, "r²SCAN": 31, "PBEsol": 5}}, "VASP's_error_in_b_in_HSE06_percent": -2}}}, "about_the_shells": "No symmetry was imposed on the runs. The approximate point group has those of the crystal's operations that keep the nearby atoms within 0.07 Å (0.2 Å in a flexible network, if its bonds match), and the main spins and their couplings within 15%, in HSE06 or on a mesh if one was run. Spins and tensors are averaged over it, since the supercell and its k-point often have less symmetry than the defect. Where they split like nuclei by more than that, the group found is too low. A shell is the nuclei of one element that lie about as far from the defect's middle and whose principal values match within about 5% of the largest, by symmetry or by chance. Its values are their mean, and its place, neighbours and axis are those of one of them. Only the defect's own atoms, those with the most spin and the most strongly coupled are given, and none that lies nearly as close to the defect's image in the next cell. The values are for one frozen structure, whose spin can be gathered on fewer atoms than ESR finds. A real centre that hops or tunnels between like distortions shows their average, and one on another of the host's sites may differ.", "approximate_point_group": "C1", "shells": [{"nucleus": "¹⁹F", "count": 1, "role": "the defect's own", "place_Å": "0.20 0.82 -0.69", "from_the_nearest_atom_with_the_most_spin_Å": 2.19, "neighbours": "2 Ga at 1.92 to 2.20 Å and 1 Fe at 2.19 Å", "spin_on_each_atom": {"HSE06": 0.038, "DD-PBE0": 0.037, "r²SCAN": 0.042, "PBEsol": 0.049}, "spin_in_its_sphere_in_HSE06": {"s": 0.002, "p": 0.027}, "isotropic_a_MHz": {"HSE06": 46.9, "DD-PBE0": 46.8, "r²SCAN": 55.1, "PBEsol": 54.6}, "core's_part_of_a_in_HSE06_MHz": -7.96, "axial_b_MHz": {"HSE06": 15.1, "DD-PBE0": 15.0, "r²SCAN": 15.8, "PBEsol": 15.6}, "principal_values_in_HSE06_MHz": [77.1, 32.3, 31.4], "axis_of_b_in_HSE06": "0.19 0.79 -0.59"}, {"nucleus": "⁵⁷Fe", "count": 1, "role": "the defect's own and the one with the most spin in HSE06", "place_Å": "-0.20 -0.82 0.69", "neighbours": "5 O at 1.93 to 2.10 Å and 1 F at 2.19 Å", "spin_on_each_atom": {"HSE06": 4.308, "DD-PBE0": 4.321, "r²SCAN": 4.196, "PBEsol": 4.052}, "spin_in_its_sphere_in_HSE06": {"s": 0.014, "p": 0.024, "d": 4.23}, "isotropic_a_MHz": {"HSE06": -19.9, "DD-PBE0": -20.2, "r²SCAN": -15.6, "PBEsol": -15.2}, "core's_part_of_a_in_HSE06_MHz": -29.9, "axial_b_MHz": {"HSE06": 0.15, "DD-PBE0": 0.14, "r²SCAN": 0.18, "PBEsol": 0.26}, "principal_values_in_HSE06_MHz": [-20.1, -20.0, -19.6], "axis_of_b_in_HSE06": "-0.03 0.77 -0.63"}, {"nucleus": "¹⁷O", "count": 1, "place_Å": "-0.33 -2.26 2.05", "from_the_nearest_atom_with_the_most_spin_Å": 1.98, "neighbours": "3 Ga at 1.87 to 2.12 Å and 1 Fe at 1.98 Å", "spin_on_each_atom": {"HSE06": 0.129, "DD-PBE0": 0.127, "r²SCAN": 0.144, "PBEsol": 0.157}, "spin_in_its_sphere_in_HSE06": {"s": 0.008, "p": 0.103}, "isotropic_a_MHz": {"HSE06": -12.6, "DD-PBE0": -12.6, "r²SCAN": -14.6, "PBEsol": -12.3}, "core's_part_of_a_in_HSE06_MHz": 3.45, "axial_b_MHz": {"HSE06": -3.53, "DD-PBE0": -3.52, "r²SCAN": -3.72, "PBEsol": -3.48}, "principal_values_in_HSE06_MHz": [-19.6, -9.31, -8.78], "axis_of_b_in_HSE06": "-0.01 0.77 -0.64", "quadrupole_coupling_eQVzz/h_MHz": {"HSE06": -2.35, "DD-PBE0": -2.35, "r²SCAN": -2.25, "PBEsol": -2.31}, "η_in_HSE06": 0.18}, {"nucleus": "¹⁷O", "count": 1, "place_Å": "0.19 -2.25 -0.56", "from_the_nearest_atom_with_the_most_spin_Å": 1.93, "neighbours": "2 Ga at 1.84 to 1.96 Å and 1 Fe at 1.93 Å", "spin_on_each_atom": {"HSE06": 0.149, "DD-PBE0": 0.146, "r²SCAN": 0.169, "PBEsol": 0.193}, "spin_in_its_sphere_in_HSE06": {"s": 0.009, "p": 0.118}, "isotropic_a_MHz": {"HSE06": -13.8, "DD-PBE0": -13.8, "r²SCAN": -16.2, "PBEsol": -13.6}, "core's_part_of_a_in_HSE06_MHz": 3.95, "axial_b_MHz": {"HSE06": -2.54, "DD-PBE0": -2.55, "r²SCAN": -2.48, "PBEsol": -2.03}, "principal_values_in_HSE06_MHz": [-18.9, -12.8, -9.76], "axis_of_b_in_HSE06": "-0.31 0.76 0.57", "quadrupole_coupling_eQVzz/h_MHz": {"HSE06": 4.47, "DD-PBE0": 4.48, "r²SCAN": 4.21, "PBEsol": 4.03}, "η_in_HSE06": 0.67}, {"nucleus": "¹⁷O", "count": 1, "place_Å": "-2.07 -0.70 0.24", "from_the_nearest_atom_with_the_most_spin_Å": 1.93, "neighbours": "2 Ga at 1.84 to 1.85 Å and 1 Fe at 1.93 Å", "spin_on_each_atom": {"HSE06": 0.126, "DD-PBE0": 0.123, "r²SCAN": 0.146, "PBEsol": 0.17}, "spin_in_its_sphere_in_HSE06": {"s": 0.009, "p": 0.096}, "isotropic_a_MHz": {"HSE06": -15.2, "DD-PBE0": -15.1, "r²SCAN": -17.5, "PBEsol": -15.7}, "core's_part_of_a_in_HSE06_MHz": 3.16, "axial_b_MHz": {"HSE06": 1.75, "DD-PBE0": 1.73, "r²SCAN": 1.93, "PBEsol": 2.09}, "principal_values_in_HSE06_MHz": [-18.5, -15.3, -11.7], "quadrupole_coupling_eQVzz/h_MHz": {"HSE06": 5.72, "DD-PBE0": 5.73, "r²SCAN": 5.38, "PBEsol": 5.11}, "η_in_HSE06": 0.15}, {"nucleus": "¹⁷O", "count": 1, "place_Å": "1.73 -0.68 1.27", "from_the_nearest_atom_with_the_most_spin_Å": 2.02, "neighbours": "3 Ga at 1.87 to 2.14 Å and 1 Fe at 2.02 Å", "spin_on_each_atom": {"HSE06": 0.096, "DD-PBE0": 0.094, "r²SCAN": 0.106, "PBEsol": 0.116}, "spin_in_its_sphere_in_HSE06": {"s": 0.006, "p": 0.075}, "isotropic_a_MHz": {"HSE06": -10.2, "DD-PBE0": -10.2, "r²SCAN": -11.7, "PBEsol": -10.0}, "core's_part_of_a_in_HSE06_MHz": 2.52, "axial_b_MHz": {"HSE06": -2.84, "DD-PBE0": -2.83, "r²SCAN": -2.95, "PBEsol": -2.81}, "principal_values_in_HSE06_MHz": [-15.9, -7.71, -7.09], "axis_of_b_in_HSE06": "0.93 0.06 0.35", "quadrupole_coupling_eQVzz/h_MHz": {"HSE06": -2.55, "DD-PBE0": -2.54, "r²SCAN": -2.46, "PBEsol": -2.52}, "η_in_HSE06": 0.19}, {"nucleus": "¹⁷O", "count": 1, "place_Å": "-0.33 0.85 1.96", "from_the_nearest_atom_with_the_most_spin_Å": 2.1, "neighbours": "3 Ga at 1.89 to 2.05 Å and 1 Fe at 2.10 Å", "spin_on_each_atom": {"HSE06": 0.075, "DD-PBE0": 0.074, "r²SCAN": 0.084, "PBEsol": 0.091}, "spin_in_its_sphere_in_HSE06": {"s": 0.006, "p": 0.058}, "isotropic_a_MHz": {"HSE06": -9.25, "DD-PBE0": -9.25, "r²SCAN": -10.8, "PBEsol": -9.6}, "core's_part_of_a_in_HSE06_MHz": 1.92, "axial_b_MHz": {"HSE06": -2.42, "DD-PBE0": -2.42, "r²SCAN": -2.5, "PBEsol": -2.37}, "principal_values_in_HSE06_MHz": [-14.1, -7.1, -6.56], "axis_of_b_in_HSE06": "0.00 0.82 0.57", "quadrupole_coupling_eQVzz/h_MHz": {"HSE06": -2.48, "DD-PBE0": -2.47, "r²SCAN": -2.44, "PBEsol": -2.5}, "η_in_HSE06": 0.49}, {"nucleus": "⁶⁹Ga", "count": 1, "place_Å": "-0.26 -2.25 -2.34", "from_the_nearest_atom_with_the_most_spin_Å": 3.35, "neighbours": "4 O at 1.83 to 1.86 Å", "spin_on_each_atom": {"HSE06": 0.007, "DD-PBE0": 0.006, "r²SCAN": 0.008, "PBEsol": 0.011}, "spin_in_its_sphere_in_HSE06": {"s": 0.002, "p": 0.004, "d": 0.003}, "isotropic_a_MHz": {"HSE06": 6.47, "DD-PBE0": 6.34, "r²SCAN": 8.25, "PBEsol": 11.2}, "axial_b_MHz": {"HSE06": 0.88, "DD-PBE0": 0.87, "r²SCAN": 0.93, "PBEsol": 1.05}, "principal_values_in_HSE06_MHz": [8.22, 5.87, 5.32], "axis_of_b_in_HSE06": "0.25 0.03 0.97", "quadrupole_coupling_eQVzz/h_MHz": {"HSE06": 15.5, "DD-PBE0": 15.5, "r²SCAN": 15.1, "PBEsol": 15.1}, "η_in_HSE06": 0.68}], "agreement_between_methods": {"about": "Each is against HSE06. The overlap is 1 − Σ|s − s′|/Σ(|s| + |s′|) over all atoms, and is 1 where their spins are the same. The counts and the mean are over the shells above that have a principal value of 5 MHz or more in HSE06, and the mean is of the changes' sizes, in the principal value whose axis lies nearest to that of HSE06's largest. DD-PBE0 has nearly HSE06's share of exact exchange in this host, so their agreement is little test.", "DD-PBE0": {"overlap_of_the_atoms'_spins": 1.0, "shells_with_the_same_sign_of_a": "8 of 8", "same_strongest_shell": true, "mean_change_in_the_largest_principal_value_percent": 1}, "r²SCAN": {"overlap_of_the_atoms'_spins": 0.98, "shells_with_the_same_sign_of_a": "8 of 8", "same_strongest_shell": true, "mean_change_in_the_largest_principal_value_percent": 14}, "PBEsol": {"overlap_of_the_atoms'_spins": 0.95, "shells_with_the_same_sign_of_a": "8 of 8", "same_strongest_shell": true, "mean_change_in_the_largest_principal_value_percent": 14}}, "host_crystal": {"space_group": "C2/m", "primitive_cell_Å": ["0.0000 3.0398 0.0000", "-1.3888 0.0000 5.6410", "6.1283 -1.5199 0.0022"], "supercell_matrix": [[-2, -2, -1], [-4, 1, 0], [1, -1, -2]], "nearest_image_Å": 12.6}, "run_times": ["a rough start in PBEsol or PBEsol+U, an HSE06 relaxation, and the couplings in HSE06 and then in the three other methods, in VASP (170 atoms): 9,730 s on 32 vCPUs (AMD EPYC)."]}